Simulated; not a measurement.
{"formula": "C8H17BrN2", "space_group": "P2_1", "property": "band gap under pressure", "method": {"name": "r²SCAN+rVV10, from cells of slightly less and more volume with the shape and atoms relaxed, at 0 K", "program": "dft", "known_error": "In our tests of r²SCAN on nine mostly stiff crystals without moments, the gap's dE/d ln V was on average 1.0 eV from the measured one and its dE/dP 7 meV per GPa, though a soft crystal's error per GPa can be many times that."}, "notes": ["Its molecules, chains or layers are only weakly bound to one another, so the modulus, and any slope per GPa, is rough.", "The remaining notes are on the crystal's structure and ground state.", "In a crystal of molecules, the gap in r²SCAN+rVV10 was typically 35 to 45% narrower than by G₀W₀ in our tests."], "caution": "Some of these results are doubtful; see the notes after them.", "structure": {"cell": {"a": 6.705, "b": 11.065, "c": 6.657, "beta": 109.99}, "sites": [["C", "2a", 0.0076, 0, 0.3755], ["C", "2a", 0.0057, 0.3301, 0.8651], ["C", "2a", 0.0619, 0.2392, 0.718], ["C", "2a", 0.121, 0.4128, 0.5367], ["C", "2a", 0.2048, 0.8051, 0.6009], ["C", "2a", 0.2244, 0.0034, 0.1389], ["C", "2a", 0.3087, 0.8622, 0.4498], ["C", "2a", 0.3303, 0.118, 0.2476], ["H", "2a", 0.039, 0.6594, 0.3015], ["H", "2a", 0.0838, 0.7872, 0.0448], ["H", "2a", 0.122, 0.0529, 0.5002], ["H", "2a", 0.0933, 0.5596, 0.7482], ["H", "2a", 0.0886, 0.0239, -0.004], ["H", "2a", 0.1298, 0.447, 0.3858], ["H", "2a", 0.1433, 0.3781, 0.9726], ["H", "2a", 0.228, 0.2115, 0.7867], ["H", "2a", 0.2182, 0.1807, 0.2782], ["H", "2a", 0.2337, 0.8612, 0.7431], ["H", "2a", 0.2741, 0.7166, 0.6533], ["H", "2a", 0.2834, 0.4048, 0.649], ["H", "2a", 0.3352, 0.9464, 0.0937], ["H", "2a", 0.3754, 0.7943, 0.3715], ["H", "2a", 0.402, 0.1601, 0.1406], ["H", "2a", 0.4278, 0.929, 0.5333], ["H", "2a", 0.4561, 0.1001, 0.3999], ["N", "2a", 0.0249, 0.2922, 0.506], ["N", "2a", 0.1361, 0.9255, 0.2742], ["Br", "2a", 0.3845, 0.5833, 0.142]], "relaxed_in": "r²SCAN+rVV10", "starting_structure": "a measured one from the Crystallography Open Database"}, "values": {"gap_slope_with_pressure_meV_per_GPa": null, "gap_slope_with_log_volume_eV": null, "least_direct_gap_slope_with_log_volume_eV": null, "hydrostatic_bulk_modulus_GPa": 12.9}, "ground_state": {"method": "r²SCAN+rVV10", "program": "dft", "energy_above_hull_meV_per_atom": 142, "band_gap_eV": 5.14, "magnetic_order": "none"}, "notes_on_the_results": {"notes": ["With 2% less and more volume (steps of 0.02 in ln V), and the shape and atoms relaxed, the pressure changes by +0.28 and −0.24 GPa, which is a bulk modulus of 12.9 GPa. Each 1% of volume changes a by 0.28%, b by 0.18% and c by 0.50%, and the angles too.", "The r²SCAN+rVV10 gap changes by +10 meV when squeezed and by −44 meV when stretched. Those make no single slope. The squeezed side alone gives a dE/d ln V of −0.52 eV and the stretched side −2.22, and neither counts as a result.", "The least direct gap changes by +5 meV when squeezed and by −22 meV when stretched. Those make no single slope. The squeezed side alone gives a dE/d ln V of −0.24 eV and the stretched side −1.09, and neither counts as a result."]}, "run_times": {"this_property": ["r²SCAN+rVV10 relaxation in a fixed cell, 9 runs (56 atoms, 90 k-points): from 17 s (1 step) to 2.0 min (6 steps) on 16 vCPUs, summing to 7.6 min.", "r²SCAN+rVV10 single point with band energies, 3 runs (56 atoms, 18 k-points): from 19 s (bands at 37 k-points) to 28 s (bands at 38 k-points) on 16 vCPUs (Intel Xeon), summing to 70 s.", "Together these used 2.3 vCPU-hours."]}}